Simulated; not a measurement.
{"material": "amorphous Al₀.₉Mg₀.₁O₁.₄₅ on GaN", "family": "amorphous insulators on GaN and silicon carbide", "design": {"channel": "GaN", "host": "Al", "guest": "Mg", "share": 0.1, "nitrogen": 0}, "what": "one cell of amorphous Al₀.₉Mg₀.₁O₁.₄₅", "formula": "Al46Mg5O74", "method": "Quenched from the melt with the learned potential PET-MAD, which also gave the vibrations, and relaxed with its cell in r²SCAN (our DFT code). The gap with vibrations is from one snapshot, so its difference from the gap at rest is noisy. A gap is at Γ. It passes over one filled level for every 20 anions, and up to as many empty ones that are spread over fewer than ten atoms. Our DFT code is version 0.2.0, and VASP is version 6.6.1, in our patched build r10. PET-MAD gives forces in two ways, as the gradient of its energy and by a quicker direct prediction, which needn't agree with it. This cell was quenched with the gradient, and the glasses in the method's own check against measurements with the direct forces. The optical permittivity is from r²SCAN in VASP.", "check_against_measurements": {"summary": "Barriers for holes were compared with 18 photoemission values from three groups, mostly of simple oxides on GaN. A change of insulator within one group's values was 0.63 eV off, against 1.03 eV for predicting no change, but among the metal oxides alone it was hardly better than predicting no change. Barriers for electrons failed the same check (1.6 eV off, no better than no change), and oxynitrides, the interface's own dipole and the other properties are unchecked.", "properties": {"barrier for holes": {"bar": "missed, with an error in a change of 0.63 eV, where 0.5 was allowed and predicting no change gives 1.03", "least_change_taken_as_resolved": "0.65 eV"}}, "failed": {"barrier for electrons": "an error in a change of 1.63 eV, against a bar of 0.50 and 1.60 for predicting no change"}}, "known_limit": "Against 12 measured cases on GaN and SiC, ten of this method's conduction edges were within about 0.8 eV, as often high as low. MgO's was about 3 eV too low, and that of an oxide of Al and Ti 1.5 eV too high. So a change in the barrier for electrons between insulators was no better than predicting none.", "caveats": ["By our own rule, a cell is partly crystallised if its cations' strongest Bragg peak is over half a perfect crystal's. Glassy ones have 0.15 to 0.4 of it, and some lie between.", "The hybrid's gaps of these glasses can miss those of real films by about 2 eV either way. Silica's is 9.9 eV against a measured 8.9 (Afanas'ev and Stesmans, 2000), and MgO's barriers on GaN are 2.3 eV for holes and 0.1 for electrons, against a measured 1.2 and 2.8 (Supardan and colleagues, 2019)."], "quench_ps": 14.4, "partly_crystallised": false, "density_g_cm3": 3.221, "optical_permittivity_zz": 2.826, "gap_ev": {"r2scan": 4.702, "hse06": 5.761, "dielectric_dependent_pbe0": 7.566, "dielectric_dependent_pbe0_with_vibrations": 7.161}, "cations": {"Al": {"anions_around": 4.674, "median_bond_angstrom": 1.819}, "Mg": {"anions_around": 4.8, "median_bond_angstrom": 2.032}}, "largest_force_left_ev_angstrom": 0.027, "structure_from_learned_potential": {"lattice_angstrom": [[10.963, 0.0, 0.0], [0.0, 10.963, 0.0], [0.0, 0.0, 10.963]], "sites_fractional": [["O", 0.3674, 0.4607, 0.0358], ["O", 0.7077, 0.8018, 0.4206], ["O", 0.0179, 0.4092, 0.4275], ["O", 0.5341, 0.2941, 0.9657], ["Al", 0.6472, 0.5558, 0.6873], ["O", 0.1976, 0.2281, 0.0245], ["Al", 0.3811, 0.6612, 0.7204], ["O", 0.897, 0.3279, 0.677], ["Al", 0.4398, 0.5468, 0.9198], ["O", 0.5411, 0.6434, 0.7701], ["O", 0.9797, 0.7665, 0.0213], ["O", 0.1739, 0.8143, 0.8373], ["Al", 0.5651, 0.0727, 0.4339], ["O", 0.7425, 0.1823, 0.834], ["Al", 0.1876, 0.3884, 0.4461], ["O", 0.5283, 0.1262, 0.8136], ["Al", 0.9476, 0.063, 0.01], ["Al", 0.2497, 0.5292, 0.1223], ["Al", 0.4934, 0.3005, 0.808], ["Al", 0.4505, 0.5352, 0.4575], ["Al", 0.2621, 0.3777, 0.7397], ["Mg", 0.1839, 0.1232, 0.5385], ["Al", 0.9348, 0.0167, 0.5486], ["Al", 0.971, 0.5743, 0.4346], ["O", 0.3397, 0.6377, 0.1959], ["Al", 0.2899, 0.7862, 0.1951], ["Al", 0.9941, 0.0978, 0.3007], ["O", 0.8666, 0.7991, 0.2329], ["Al", 0.8042, 0.9099, 0.3404], ["O", 0.8528, 0.3666, 0.2152], ["O", 0.3783, 0.8744, 0.3002], ["Al", 0.8407, 0.3166, 0.0626], ["O", 0.1544, 0.6048, 0.0153], ["O", 0.9491, 0.2197, 0.983], ["Mg", 0.5258, 0.6125, 0.1778], ["O", 0.0551, 0.2333, 0.238], ["Al", 0.1643, 0.6529, 0.8525], ["Al", 0.6042, 0.7876, 0.827], ["O", 0.3276, 0.8663, 0.0617], ["O", 0.7275, 0.6998, 0.6179], ["O", 0.3363, 0.6655, 0.8834], ["O", 0.9716, 0.159, 0.4726], ["Al", 0.8566, 0.6357, 0.2254], ["Al", 0.4811, 0.3633, 0.1023], ["O", 0.2571, 0.0768, 0.1707], ["O", 0.9551, 0.9108, 0.4244], ["O", 0.7574, 0.3343, 0.4675], ["O", 0.2491, 0.8213, 0.5073], ["O", 0.8318, 0.5939, 0.0731], ["O", 0.2154, 0.6055, 0.6941], ["O", 0.2521, 0.2559, 0.3849], ["Al", 0.2175, 0.0652, 0.0108], ["Al", 0.906, 0.3053, 0.5142], ["O", 0.5767, 0.5687, 0.9957], ["O", 0.1763, 0.3549, 0.6045], ["O", 0.6419, 0.902, 0.7275], ["O", 0.4026, 0.6475, 0.5644], ["O", 0.0101, 0.007, 0.1532], ["O", 0.3133, 0.0154, 0.8898], ["Al", 0.2989, 0.0159, 0.3103], ["O", 0.4766, 0.3674, 0.4548], ["Al", 0.6862, 0.6424, 0.4569], ["Al", 0.3781, 0.0899, 0.7664], ["Al", 0.861, 0.8269, 0.9248], ["O", 0.0559, 0.008, 0.6527], ["Al", 0.6147, 0.3279, 0.544], ["Mg", 0.0294, 0.4531, 0.7032], ["O", 0.5012, 0.8462, 0.9267], ["Al", 0.9914, 0.5899, 0.0109], ["O", 0.6124, 0.5159, 0.5371], ["O", 0.0003, 0.5996, 0.8395], ["O", 0.5928, 0.1659, 0.5632], ["O", 0.2783, 0.521, 0.4373], ["O", 0.7743, 0.4, 0.942], ["O", 0.54, 0.6514, 0.3688], ["O", 0.5236, 0.9051, 0.5069], ["Mg", 0.6996, 0.3539, 0.2964], ["O", 0.4107, 0.0951, 0.3914], ["Al", 0.0126, 0.4022, 0.2282], ["Al", 0.4247, 0.253, 0.3495], ["Al", 0.6814, 0.8603, 0.579], ["Al", 0.0047, 0.8462, 0.1582], ["O", 0.8098, 0.587, 0.3737], ["O", 0.9283, 0.8207, 0.7732], ["O", 0.5733, 0.0419, 0.0783], ["Al", 0.2323, 0.6545, 0.5289], ["Al", 0.0801, 0.3143, 0.9634], ["O", 0.7783, 0.9929, 0.5653], ["Al", 0.7303, 0.5627, 0.9487], ["O", 0.155, 0.0142, 0.3879], ["O", 0.0021, 0.4264, 0.0508], ["Al", 0.5009, 0.897, 0.0753], ["O", 0.3246, 0.041, 0.6246], ["O", 0.7759, 0.5411, 0.7801], ["O", 0.9994, 0.5702, 0.2553], ["Al", 0.2196, 0.2481, 0.1957], ["Al", 0.5422, 0.8277, 0.337], ["O", 0.3857, 0.2769, 0.1963], ["Al", 0.1123, 0.8467, 0.4118], ["O", 0.4043, 0.4539, 0.7876], ["O", 0.3861, 0.8258, 0.7255], ["Al", 0.0645, 0.9204, 0.7884], ["O", 0.5974, 0.2003, 0.3156], ["O", 0.181, 0.4149, 0.2112], ["Mg", 0.6709, 0.0791, 0.7055], ["O", 0.0865, 0.6868, 0.4552], ["Al", 0.3352, 0.846, 0.8893], ["O", 0.7367, 0.7308, 0.901], ["O", 0.1358, 0.3892, 0.8357], ["O", 0.6223, 0.3678, 0.7142], ["Al", 0.3734, 0.8942, 0.5819], ["O", 0.0779, 0.0176, 0.9233], ["O", 0.6307, 0.974, 0.3147], ["Al", 0.6751, 0.0982, 0.2071], ["Al", 0.884, 0.6608, 0.721], ["O", 0.346, 0.2449, 0.7585], ["O", 0.5631, 0.79, 0.1767], ["O", 0.7289, 0.1991, 0.0891], ["Al", 0.6311, 0.1535, 0.9587], ["O", 0.9431, 0.5745, 0.5981], ["O", 0.8288, 0.0635, 0.2829], ["O", 0.1375, 0.8134, 0.2456], ["O", 0.8269, 0.971, 0.9727], ["O", 0.5741, 0.4411, 0.2062], ["Al", 0.7775, 0.3335, 0.7911]]}, "structure_after_r2scan": {"lattice_angstrom": [[10.891, -0.03, -0.114], [-0.03, 11.031, -0.017], [-0.114, -0.017, 10.928]], "sites_fractional": [["O", 0.3666, 0.4613, 0.0371], ["O", 0.7082, 0.8021, 0.4212], ["O", 0.0174, 0.4086, 0.4276], ["O", 0.5324, 0.2914, 0.9681], ["Al", 0.6461, 0.5579, 0.6866], ["O", 0.1973, 0.2297, 0.0235], ["Al", 0.3796, 0.6637, 0.7201], ["O", 0.8978, 0.3287, 0.6787], ["Al", 0.4389, 0.545, 0.9206], ["O", 0.5403, 0.6432, 0.7698], ["O", 0.9792, 0.7677, 0.0197], ["O", 0.1742, 0.8148, 0.8395], ["Al", 0.5673, 0.0735, 0.4336], ["O", 0.7423, 0.1847, 0.8359], ["Al", 0.1881, 0.3876, 0.4463], ["O", 0.5286, 0.1244, 0.8147], ["Al", 0.945, 0.0647, 0.0068], ["Al", 0.2496, 0.5284, 0.124], ["Al", 0.4938, 0.2987, 0.8086], ["Al", 0.4497, 0.5352, 0.4573], ["Al", 0.2616, 0.3734, 0.7423], ["Mg", 0.1845, 0.1234, 0.5353], ["Al", 0.936, 0.0172, 0.5488], ["Al", 0.9705, 0.573, 0.4335], ["O", 0.3396, 0.6373, 0.199], ["Al", 0.2889, 0.7843, 0.1947], ["Al", 0.9965, 0.0984, 0.2984], ["O", 0.8665, 0.7996, 0.2317], ["Al", 0.8043, 0.9086, 0.3399], ["O", 0.8524, 0.368, 0.2141], ["O", 0.3784, 0.8743, 0.2999], ["Al", 0.8404, 0.3167, 0.0616], ["O", 0.1557, 0.6066, 0.0162], ["O", 0.9484, 0.2208, 0.982], ["Mg", 0.5265, 0.6126, 0.1789], ["O", 0.0539, 0.2343, 0.2368], ["Al", 0.1651, 0.6543, 0.8524], ["Al", 0.6029, 0.7879, 0.8267], ["O", 0.3302, 0.8621, 0.0621], ["O", 0.728, 0.7006, 0.6182], ["O", 0.3374, 0.6646, 0.8832], ["O", 0.9748, 0.1595, 0.4749], ["Al", 0.858, 0.637, 0.2239], ["Al", 0.4794, 0.3621, 0.1034], ["O", 0.2552, 0.0766, 0.1694], ["O", 0.9546, 0.9083, 0.4282], ["O", 0.7581, 0.334, 0.4684], ["O", 0.2496, 0.8215, 0.5055], ["O", 0.8345, 0.5941, 0.0712], ["O", 0.2137, 0.6107, 0.6924], ["O", 0.2516, 0.2552, 0.3861], ["Al", 0.2168, 0.0687, 0.0087], ["Al", 0.9081, 0.3046, 0.5157], ["O", 0.5772, 0.5686, 0.9971], ["O", 0.1762, 0.3566, 0.6049], ["O", 0.6433, 0.9011, 0.7283], ["O", 0.4029, 0.6471, 0.5648], ["O", 0.007, 0.0079, 0.1512], ["O", 0.3132, 0.0153, 0.8911], ["Al", 0.2979, 0.014, 0.3086], ["O", 0.4754, 0.3671, 0.4559], ["Al", 0.6871, 0.6427, 0.4565], ["Al", 0.3773, 0.0879, 0.767], ["Al", 0.8602, 0.8275, 0.9212], ["O", 0.0585, 0.0074, 0.6539], ["Al", 0.6157, 0.3276, 0.5446], ["Mg", 0.03, 0.4567, 0.703], ["O", 0.5032, 0.8465, 0.9281], ["Al", 0.9924, 0.5907, 0.0097], ["O", 0.6142, 0.516, 0.536], ["O", 0.0012, 0.6008, 0.8382], ["O", 0.5948, 0.1663, 0.5637], ["O", 0.2768, 0.5207, 0.4369], ["O", 0.7713, 0.4005, 0.942], ["O", 0.5386, 0.6522, 0.3703], ["O", 0.5242, 0.9036, 0.5071], ["Mg", 0.7006, 0.3547, 0.2965], ["O", 0.4109, 0.0945, 0.3907], ["Al", 0.0128, 0.4031, 0.2279], ["Al", 0.4237, 0.2518, 0.3509], ["Al", 0.6834, 0.8609, 0.5801], ["Al", 0.003, 0.8486, 0.1559], ["O", 0.8089, 0.5889, 0.3708], ["O", 0.9277, 0.8198, 0.7707], ["O", 0.5748, 0.0403, 0.0792], ["Al", 0.2321, 0.6551, 0.5266], ["Al", 0.0789, 0.3162, 0.9629], ["O", 0.7792, 0.994, 0.5672], ["Al", 0.7298, 0.5625, 0.9476], ["O", 0.1525, 0.0145, 0.3841], ["O", 0.0019, 0.4275, 0.0496], ["Al", 0.5025, 0.8956, 0.0775], ["O", 0.326, 0.04, 0.6229], ["O", 0.7761, 0.5411, 0.7795], ["O", 0.0001, 0.5694, 0.2563], ["Al", 0.2182, 0.2481, 0.1959], ["Al", 0.5422, 0.8279, 0.3389], ["O", 0.3846, 0.2767, 0.1972], ["Al", 0.1108, 0.8457, 0.4113], ["O", 0.404, 0.4501, 0.7898], ["O", 0.3861, 0.8266, 0.7262], ["Al", 0.0648, 0.9199, 0.7886], ["O", 0.598, 0.2002, 0.3152], ["O", 0.1817, 0.4146, 0.2122], ["Mg", 0.6722, 0.078, 0.7075], ["O", 0.0849, 0.6871, 0.4542], ["Al", 0.3359, 0.8465, 0.8905], ["O", 0.7365, 0.7294, 0.8999], ["O", 0.1358, 0.39, 0.8362], ["O", 0.6206, 0.3671, 0.714], ["Al", 0.3749, 0.8944, 0.5817], ["O", 0.0762, 0.0188, 0.9225], ["O", 0.6311, 0.9747, 0.3166], ["Al", 0.6764, 0.0983, 0.2087], ["Al", 0.8833, 0.6607, 0.7189], ["O", 0.3443, 0.2414, 0.76], ["O", 0.5652, 0.7894, 0.1792], ["O", 0.7309, 0.1978, 0.0904], ["Al", 0.6311, 0.1519, 0.9596], ["O", 0.9415, 0.5744, 0.5963], ["O", 0.8305, 0.0621, 0.285], ["O", 0.1366, 0.8138, 0.2447], ["O", 0.8248, 0.9711, 0.9661], ["O", 0.5727, 0.4418, 0.2085], ["Al", 0.7776, 0.3341, 0.7913]]}, "run_times": ["r²SCAN and HSE06 on the channel's crystal in our DFT code (4 atoms): 11 s on 16 vCPUs (Intel Xeon).", "melt and quench of the insulator on the channel with PET-MAD, 10 runs (307 atoms): 733 to 1,926 s each on 16 vCPUs (AMD EPYC, Intel Xeon).", "r²SCAN relaxation of the stack in our DFT code, 10 runs (397 atoms): 263 to 582 s each on 16 vCPUs (AMD EPYC, Intel Xeon).", "melt, quench and vibrations of the glass with PET-MAD, on its energy's gradient, 6 runs (125 atoms): 2,507 to 2,859 s each on 4 vCPUs (Intel Xeon).", "r²SCAN relaxation of the glass in our DFT code, 6 runs (125 atoms): 58 to 301 s each on 16 vCPUs (AMD EPYC, Intel Xeon).", "levels of the glass in our DFT code, once with HSE06 and twice with dielectric-dependent PBE0, 6 runs (125 atoms): 125 to 426 s each on 16 vCPUs (AMD EPYC, Intel Xeon)."]}